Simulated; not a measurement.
{"formula": "ZnSnO3", "space_group": "R-3c", "property": "Bader charges", "method": {"name": "r²SCAN, with Bader's analysis of the density", "program": "our DFT code", "known_error": "In our tests on over 100 crystals, our DFT code's and VASP's mean charges of an element differed by 0.01 e in the median, and by about 0.3 e at most, in perchlorates, where our DFT code's match a calculation with all the electrons."}, "notes": ["A Bader charge is not an oxidation state: in a salt it's usually smaller, and in an alloy it also counts how the atoms share the space.", "Our own script averages the atoms' charges, and gives any maximum of the density on a bond between two like atoms of a non-metal or metalloid to those atoms.", "The values leave out spin–orbit coupling.", "The remaining notes are on the crystal's structure and ground state.", "The gap of an oxide of Zn, Cd, In or tetravalent Sn in r²SCAN is often half the real one."], "caution": "The crystal's structure or ground state is in some doubt; see the notes after the results.", "structure": {"cell": {"a": 5.306, "c": 14.04}, "sites": [["Zn", "6a", 0, 0, 0.25], ["Sn", "6b", 0, 0, 0], ["O", "18e", 0.3611, 0, 0.25]], "relaxed_in": "r²SCAN", "starting_structure": "a calculated one from the Open Quantum Materials Database"}, "values": {"mean_charges_e": {"Zn": 1.32, "Sn": 2.61, "O": -1.31}, "mean_basin_volumes_Å3": {"Zn": 10.3, "Sn": 9.6, "O": 12.4}}, "ground_state": {"method": "r²SCAN", "program": "our DFT code", "energy_above_hull_meV_per_atom": 50, "magnetic_order": "none"}, "notes_on_the_results": {"notes": ["The remaining notes are on the crystal's structure and ground state.", "Another structure of this formula, one from the Materials Project in space group R3c, lies 18 meV per atom below the crystal."]}, "run_times": {"this_property": ["Our DFT code, r²SCAN single point with Bader charges (10 atoms, 7×7×7 k-mesh): 9 s on 4 vCPUs (AMD EPYC)."]}}